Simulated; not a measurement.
{"formula": "MgCuAu2", "space_group": "P4/mmm", "property": "orbital make-up of the electronic states", "method": {"name": "r²SCAN, with Löwdin's projections of the states", "program": "our DFT code", "known_error": "In our tests on 61 crystals, our DFT code and VASP agreed within 0.05 eV on a centre and 1 point on a share nine times in ten, but another choice of orbitals often changes a share by 10 to 60% of itself, and typically moves a centre by 0.1 eV, or by 0.3 for an early metal's d and 0.7 for a metal's p."}, "notes": ["Our DFT code projects the states on free atoms' orbitals, made orthogonal by Löwdin's method, and our own script averages over energy, so counts and shares are approximate.", "A shell's centre is the mean energy of the middle 80% of its filled states, over all its element's atoms, and its marks are the means around their 10% and 90% points. Its count includes its share of the bonds, so a formally empty shell has one too.", "Energies are from the Fermi level, and states are counted down to −12 eV. A shell may have gaps between its marks, so its centre is a mean and needn't be a level. Weight in a distant band can pull a mark far out, and the centre too.", "Densities of states are of both spins, and are converged to about 5%, except beside narrow peaks and in dips. Those at the Fermi level are averaged over about 0.1 eV, so beside a steep edge they take in its tail.", "These states are calculated without spin–orbit coupling, which would split Au 5d."], "caution": "Some of these results are doubtful; see the notes after them.", "structure": {"cell": {"a": 4.151, "c": 3.667}, "sites": [["Mg", "1a", 0, 0, 0], ["Cu", "1c", 0.5, 0.5, 0], ["Au", "2e", 0, 0.5, 0.5]], "relaxed_in": "r²SCAN", "starting_structure": "a calculated one from the Alexandria database"}, "values": {"filled_shells": {"Cu 3d": {"electrons_per_atom": 9.8, "centre_eV": -2.69, "lower_mark_eV": -4.4, "upper_mark_eV": -2.1}, "Au 5d": {"electrons_per_atom": 9.8, "centre_eV": -5.11, "lower_mark_eV": -6.5, "upper_mark_eV": -3.2}}, "states_at_the_fermi_level_per_eV_per_atom": 0.29, "mean_states_per_eV_per_atom_in_ranges_from_the_fermi_level": {"−1.5 to 0 eV": 0.26, "−0.3 to 0 eV": 0.3, "0 to 0.3 eV": 0.3, "0 to 1.5 eV": 0.26}, "shares_at_the_fermi_level_percent": {"Au 5d": 13, "Cu 3d": 9, "the rest": 78}, "states_at_the_fermi_level_per_eV_per_atom_of_its_element": {"Cu 3d": 0.11, "Au 5d": 0.074}}, "ground_state": {"method": "r²SCAN", "program": "our DFT code", "energy_above_hull_meV_per_atom": 27, "magnetic_order": "none"}, "notes_on_the_results": {"notes": ["Within 1.5 eV of the Fermi level the density of states, per eV and atom and averaged over about 0.1 eV, is highest (0.31) at −0.55 eV. Within 1.5 eV of the Fermi level it is lowest (0.17) at −1.20 eV.", "The rest of the states lies in shells that aren't named, such as most elements' outer s, or in no orbital, as between the atoms. At the Fermi level it is so large that the named shells are a poor description. Most metals' empty p shells aren't projected on, so their neighbours' counts and shares take in part of that weight."]}, "run_times": {"this_property": ["Our DFT code, r²SCAN single point with density of states (4 atoms, 810 k-points, 4,608-point k-mesh for the density of states): 24 s on 4 vCPUs (AMD EPYC)."]}}